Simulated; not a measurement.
{"formula": "SrRhCuSi2", "space_group": "I-4m2", "property": "electric field gradients and quadrupole couplings", "method": {"name": "r²SCAN", "program": "dft", "known_error": "In our tests on 74 crystals, 83 quadrupole couplings of various elements lay typically 10% from the measured ones, and within 25% four times in five, though small ones can be far off."}, "notes": ["The gradients are for atoms at rest. Vzz is the tensor's principal value of largest size. A coupling is the size of eQVzz/h, for the isotope's tabulated quadrupole moment Q (Stone, IAEA, INDC(NDS)-0833, 2021)."], "caution": "Some of these results are doubtful; see the notes after them.", "values": {"sites": {"Sr": {"Vzz_1e21_V_per_m2": -1.65, "asymmetry": 0.0, "isotope": "87Sr", "quadrupole_coupling_size_MHz": 12.1, "highest_NQR_line_MHz": 2.02}, "Rh": {"Vzz_1e21_V_per_m2": -3.06, "asymmetry": 0.0}, "Cu": {"Vzz_1e21_V_per_m2": 1.49, "asymmetry": 0.0, "Vzz_axis": "along c", "isotope": "63Cu", "quadrupole_coupling_size_MHz": 7.92, "highest_NQR_line_MHz": 3.96}, "Si": {"Vzz_1e21_V_per_m2": 2.61, "asymmetry": 0.84}}}, "structure": {"cell": {"a": 4.165, "c": 10.149}, "sites": [["Sr", "2a", 0, 0, 0], ["Rh", "2c", 0, 0.5, 0.25], ["Cu", "2d", 0, 0.5, 0.75], ["Si", "4e", 0, 0, 0.3692]], "relaxed_in": "r²SCAN", "starting_structure": "a calculated one from the Alexandria database"}, "ground_state": {"method": "r²SCAN", "program": "dft", "energy_above_hull_meV_per_atom": 95, "magnetic_order": "none"}, "notes_on_the_results": {"notes": ["At Cu, a coarser mesh of k-points changes the gradient by 8%.", "By Löwdin's projections, Cu's d orbitals hold 9.67 electrons, and dxy + dx²−y² − (dxz + dyz)/2 − dz² is 0.00, with z along the axis of Vzz. These counts move charge from anions to cations, so they compare only between sites with like neighbours, and to about 0.03 electron. A positive imbalance makes Vzz more positive, but uneven p orbitals, which aren't counted, often outweigh it.", "At Sr, Rh and Si, a coarser mesh of k-points may change the gradient by up to a quarter, or by 0.04 × 10²¹ V/m² where it is small.", "Where the asymmetry is near 1, Vzz's sign and axis say little."]}, "run_times": {"this_property": ["r²SCAN single point with electric field gradients, 2 runs (5 atoms): 21 s (2,025 k-points) and 37 s (4,608 k-points) on 4 vCPUs (AMD EPYC).", "r²SCAN single point (5 atoms, 972 k-points): 15 s on 4 vCPUs (AMD EPYC).", "Together these used 4.9 vCPU-minutes."]}}